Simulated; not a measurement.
{"formula": "K2MoO4", "space_group": "C2/m", "property": "spin–orbit splittings at the band edges", "method": {"name": "r²SCAN with spin–orbit coupling", "program": "dft", "known_error": "In our tests on 11 semiconductors with no atom heavier than tellurium, r²SCAN's split-off energies were typically 5% under the measured ones (in Carrier and Wei, arXiv:cond-mat/0403409), while its gaps are usually too narrow, and its spin splittings have had only one test against measurement (Sakano et al., arXiv:1205.3005)."}, "notes": ["The bands, and so the gap, were made self-consistent with spin–orbit coupling, with no atom moved.", "The crystal has an inversion, which with time reversal keeps every level twofold, so no band's spins are split.", "Coordinates of k are in the reciprocal axes of the conventional cell.", "The remaining notes are on the crystal's structure and ground state.", "In a wide-gap oxide of Ti, V, Nb, Ta, Mo or W, the gap in r²SCAN is typically 0 to 15% below the measured edge of absorption, by our tests."], "values": {"r²SCAN_gap_without_the_coupling_eV": 4.78, "r²SCAN_gap_with_the_coupling_eV": 4.78, "valence_top_at": "zone-boundary point k = (1, 0, −0.5)", "conduction_bottom_at": "zone-boundary point k = (0, 0, 0.5)", "valence_spin_splitting_meV": 0, "valence_spin_splitting_coefficient_α_eV_Å": 0, "conduction_spin_splitting_meV": 0, "conduction_spin_splitting_coefficient_α_eV_Å": 0}, "structure": {"cell": {"a": 12.344, "b": 6.052, "c": 7.513, "beta": 115.57}, "sites": [["K", "4i", 0.01, 0, 0.2352], ["K", "4i", 0.3443, 0, 0.2521], ["Mo", "4i", 0.3246, 0, 0.7751], ["O", "4i", 0.1682, 0, 0.6188], ["O", "4i", 0.4122, 0, 0.6405], ["O", "8j", 0.1422, 0.2616, 0.0746]], "relaxed_in": "r²SCAN", "starting_structure": "a measured one from the Crystallography Open Database"}, "ground_state": {"method": "r²SCAN", "program": "dft", "energy_above_hull_meV_per_atom": 0, "magnetic_order": "none"}, "notes_on_the_results": {"notes": ["Without the coupling, neither edge is a threefold level that lies clear of the other bands, so no split-off energy is given."]}, "run_times": {"this_property": ["r²SCAN+SOC single point with band energies (14 atoms, 36 k-points, with a search for the band edges over many further k-points): 14 s on 16 vCPUs (AMD EPYC)."]}}